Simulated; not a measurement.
{"formula": "PbFe3(PO4)(SO4)(OH)6", "space_group": "R3m", "property": "altermagnetism and spin splitting", "method": {"name": "r²SCAN+U (U = 2.5 eV on Fe)", "program": "dft", "known_error": "Its classing of a given order agreed with a second analysis for all 137 antiferromagnets in our tests, so it is as sure as the calculated order and structure."}, "notes": ["These values belong to the calculated collinear order, which may well not be the real one, and another order would have others.", "The values leave out spin–orbit coupling.", "The remaining notes are on the crystal's structure and ground state.", "In our tests on oxides, the gap in r²SCAN with a U missed measured ones by 0.5 eV on average, and was about as often too wide as too narrow.", "r²SCAN+U can choose the wrong magnetic order, or give one to a crystal that really has none."], "caution": "The crystal's structure or ground state is in some doubt; see the notes after the results.", "structure": {"cell": {"a": 7.317, "c": 16.776}, "sites": [["Pb", "3a", 0, 0, -0.0021], ["Fe", "9b", 0.164, 0.836, 0.8279], ["H", "9b", 0.1337, 0.8663, 0.556], ["H", "9b", 0.1978, 0.8022, 0.1083], ["P", "3a", 0, 0, 0.6843], ["S", "3a", 0, 0, 0.3091], ["O", "3a", 0, 0, 0.3967], ["O", "3a", 0, 0, 0.5937], ["O", "9b", 0.1144, 0.8856, 0.7172], ["O", "9b", 0.1264, 0.8736, 0.1303], ["O", "9b", 0.207, 0.793, 0.5357], ["O", "9b", 0.2229, 0.7771, 0.9461]], "relaxed_in": "r²SCAN+U (U = 2.5 eV on Fe)", "starting_structure": "a measured one from the Crystallography Open Database"}, "values": {"is_altermagnet": false, "largest_spin_moment_within_a_sphere_μB": 4.01}, "ground_state": {"method": "r²SCAN+U", "program": "dft", "energy_above_hull_meV_per_atom": 0, "magnetic_order": "antiferromagnetic"}, "notes_on_the_results": {"notes": ["In the calculated order, spins are opposed in 2/3 of the Fe–Fe pairs at 3.60 Å and in 2/3 at 3.72 Å. The real crystal's pattern can be another.", "It isn't an altermagnet, since a translation takes one spin's atoms to the other's, which makes the two spins' bands the same at every k-point. None of the orders that were searched is one.", "The remaining notes are on the crystal's structure and ground state.", "A non-collinear magnetic order, of which none was calculated, is likely to be lower.", "In its magnetic order, a distortion shifts atoms by up to 0.08 Å, which is averaged out in the structure that is given."]}}